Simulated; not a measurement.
{"formula": "K2SrCdSb2", "space_group": "Pmc2_1", "property": "Seebeck coefficient against doping and temperature", "of": {"carriers": "electrons"}, "method": {"name": "Boltzmann equation at a constant relaxation time, on HSE06's bands with spin–orbit coupling, as our own script fitted them to its levels and r²SCAN's", "program": "The DFT code and BoltzTraP2 26.3.1", "known_error": "In our tests on 16 doped crystals with gaps under 1 eV in r²SCAN, it missed 66 measured coefficients by 20 μV/K in the median, and nine in ten by under 70. Our checks add no k-points between the lines that a note describes, so a value can occasionally be off by several times what they show, above all where many bands cross near an edge, as in a supercell."}, "notes": ["Each mass is that of one parabolic band with as many electrons and the same conductivity or Seebeck coefficient. Those are of the electrons alone, and count the undoped crystal's own among them.", "The values without an axis are for grains of all orientations side by side.", "While one sign of carrier conducts, the coefficient depends on how the relaxation time changes with energy, and not on its length. The second set of values has scattering in proportion to the density of states, which in doped crystals missed measurements by more, nearly always falling short, and sometimes had the wrong sign.", "Doping only moves the Fermi level in the static crystal's bands, which is crude at 10²¹ per cm³. Phonon drag and polarons are left out, and whether the crystal can be so doped or so heated isn't calculated.", "The remaining notes are on the crystal's structure and ground state.", "Without spin–orbit coupling, a narrow gap in r²SCAN+rVV10 of a compound of Sb, Te, Hg or Tl can be too wide as well as too narrow.", "With spin–orbit coupling a gap in r²SCAN+rVV10 is usually too narrow, so it needn't be nearer the real one than the gap without."], "caution": "Some of these results are doubtful; see the notes after them.", "structure": {"cell": {"a": 4.942, "b": 9.827, "c": 8.185}, "sites": [["K", "2a", 0, 0.1616, 0], ["K", "2b", 0.5, 0.0761, 0.3141], ["Sr", "2a", 0, 0.4544, 0.343], ["Cd", "2b", 0.5, 0.3241, 0.6884], ["Sb", "2a", 0, 0.1844, 0.5904], ["Sb", "2b", 0.5, 0.3898, 0.0576]], "relaxed_in": "r²SCAN+rVV10", "starting_structure": "a calculated one from the Materials Project"}, "values": {"net_doping_per_cm3": [1e+18, 1e+19, 1e+20, 1e+21], "seebeck_coefficient_microvolt_per_K": {"300 K": [-242, -91, -31, null], "600 K": [-340, -164, -66, null], "900 K": [-386, -224, -105, null]}, "seebeck_coefficient_with_scattering_by_density_of_states_microvolt_per_K": {"300 K": [-188, -46, 0, null], "600 K": [-273, -98, -2, null], "900 K": [-322, -143, -13, null]}, "seebeck_coefficient_by_axis_microvolt_per_K": {"a": {"300 K": [-246, -95, -36, null], "600 K": [-348, -172, -76, null], "900 K": [-399, -237, -119, null]}, "b": {"300 K": [-240, -87, -24, null], "600 K": [-334, -156, -50, null], "900 K": [-387, -210, -85, null]}, "c": {"300 K": [-239, -87, -25, null], "600 K": [-333, -156, -53, null], "900 K": [-363, -210, -84, null]}}, "conductivity_over_relaxation_time_1e18_per_ohm_m_s": {"300 K": [0.19, 1.7, 10, null], "600 K": [0.16, 1.5, 9.7, null], "900 K": [0.15, 1.3, 9.2, null]}, "conductivity_over_relaxation_time_by_axis_1e18_per_ohm_m_s": {"a": {"300 K": [0.27, 2.4, 17, null], "600 K": [0.24, 2.2, 17, null], "900 K": [0.23, 2.0, 16, null]}, "b": {"300 K": [0.13, 1.1, 5.6, null], "600 K": [0.11, 0.97, 5.3, null], "900 K": [0.095, 0.82, 4.9, null]}, "c": {"300 K": [0.18, 1.5, 7.6, null], "600 K": [0.15, 1.3, 7.2, null], "900 K": [0.13, 1.1, 6.6, null]}}, "undoped_seebeck_coefficient_microvolt_per_K": {"600 K": -360, "900 K": -262}, "undoped_seebeck_coefficient_with_scattering_by_density_of_states_microvolt_per_K": {"600 K": -610, "900 K": -415}, "undoped_seebeck_coefficient_by_axis_microvolt_per_K": {"a": {"600 K": -384, "900 K": -279}, "b": {"600 K": -616, "900 K": -434}, "c": {"600 K": -190, "900 K": -141}}, "undoped_conductivity_over_relaxation_time_1e18_per_ohm_m_s": {"600 K": 0.0023, "900 K": 0.044}, "undoped_conductivity_over_relaxation_time_by_axis_1e18_per_ohm_m_s": {"a": {"600 K": 0.0032, "900 K": 0.066}, "b": {"600 K": 0.0013, "900 K": 0.024}, "c": {"600 K": 0.0024, "900 K": 0.043}}, "undoped_carriers_of_each_sign_per_cm3": {"600 K": 1.1e+16, "900 K": 2.5e+17}, "fermi_level_above_the_conduction_band_bottom_eV": {"300 K": [0.0, 0.11, 0.37, null], "600 K": [-0.07, 0.08, 0.35, null], "900 K": [-0.16, 0.03, 0.32, null]}, "conductivity_mass_in_electron_masses": {"300 K": [0.15, 0.17, 0.28, null], "600 K": [0.17, 0.19, 0.29, null], "900 K": [0.2, 0.21, 0.31, null]}, "seebeck_mass_in_electron_masses": {"300 K": [0.14, 0.15, 0.22, null], "600 K": [0.15, 0.16, 0.24, null], "900 K": [0.17, 0.18, 0.27, null]}, "highest_power_factor_over_relaxation_time_1e10_W_per_m_K2_s": {"300 K": 1.5, "600 K": 6.2, "900 K": 15}, "doping_at_that_power_factor_per_cm3": {"300 K": 4e+18, "600 K": 2e+20, "900 K": 3e+20}, "seebeck_coefficient_at_that_power_factor_microvolt_per_K": {"300 K": -135, "600 K": -59, "900 K": -89}, "with_a_coefficient_of_at_least_100_microvolt_per_K": {"highest_power_factor_over_relaxation_time_1e10_W_per_m_K2_s": {"600 K": 4.2, "900 K": 11}, "doping_at_that_power_factor_per_cm3": {"600 K": 2e+19, "900 K": 1e+20}, "seebeck_coefficient_at_that_power_factor_microvolt_per_K": {"600 K": -121, "900 K": -100}}, "gap_of_these_bands_eV": 0.73}, "ground_state": {"method": "r²SCAN+rVV10", "program": "dft", "energy_above_hull_meV_per_atom": 0, "magnetic_order": "none"}, "notes_on_the_results": {"notes": ["The bands are r²SCAN's, corrected by a fit to HSE06's own levels at 36 k-points. Near the edges the fit misses a point that is left out of it by about 2 meV, on average.", "The bands have a gap of 0.73 eV, against a gap of 0.58 eV in r²SCAN with spin–orbit coupling. HSE06 was made self-consistent on a thin k-mesh, which can widen a narrow gap by about 0.05 eV.", "Within 0.3 eV of their bottom, the conduction bands have minima at Γ (one valley).", "The sums count the calculated bands' states within 1.2 eV of the band edges, with BoltzTraP2's limit on the Fermi function's argument (fd._FD_XMAX) set to 60. For the second set, our script finds the mean squared velocity at each energy in bins of 0.005 meV, on up to eight randomly shifted k-meshes.", "BoltzTraP2 interpolated the bands from 371 k-points that symmetry leaves distinct, and misses further points near the edges by about 1 meV. The crystal's lattice planes lie up to 9.8 Å apart, so each k-point near a band edge was put on a line of 12 across the zone, at right angles to those planes. As a check, the sums were repeated with lines of half as many, and with a Fourier series that is smoother from one line to the next, each time with other random shifts. That changes the given tables of Seebeck coefficients and conductivities by 2% or less, with a coefficient's size taken as at least 86 μV/K and at most 500.", "The undoped crystal's own electrons and holes change the coefficient by 10 μV/K or more up to 10¹⁸ per cm³ at 900 K, and the second set's often at heavier doping and lower temperature too. Those values hang on the gap, and on giving electrons and holes the same relaxation time.", "The undoped values hang on the gap, and the coefficient above all on the assumption that electrons and holes have the same relaxation time. At 600 K they hold only for a perfect crystal, since a real one's defects can outnumber so few carriers. At 300 K so few carriers cross the gap that they aren't given.", "A null Seebeck coefficient at one doping is where the Fermi level would lie over 0.5 eV beyond the gap, which wasn't calculated.", "The highest power factor is sought among the dopings of 10¹⁷ to 10²¹ per cm³ that give the coefficient the carriers' own sign, and leave the Fermi level within 0.5 eV of the gap. At 600 and 900 K it is still rising at one of those limits. At 600 and 900 K its coefficient is under 100 μV/K in size, so the carriers' own conduction of heat would leave a poor thermoelectric."]}, "run_times": {"this_property": ["r²SCAN single point, 2 runs (12 atoms): 15 s (24 k-points) and 41 s (108 k-points) on 4 vCPUs (Intel Xeon).", "r²SCAN single point with band energies, 2 runs (12 atoms, 60 k-points): 53 s (bands at 8 k-points) and 2.5 min (bands at 87 k-points) on 4 vCPUs (Intel Xeon).", "r²SCAN+SOC single point with band energies, 8 runs (12 atoms, 54 k-points): from 19 s (bands at 4 k-points) to 54 s (bands at 51 k-points) on 16 vCPUs (AMD EPYC), summing to 4.4 min.", "Gaussian-process model of a hybrid's correction to the bands, 3 runs: 1 to 2 s each on 4 vCPUs (AMD EPYC), summing to 5 s.", "HSE06+SOC single point with band energies, 2 runs (12 atoms, 8 k-points, light settings): 3.5 min (bands at 12 k-points) and 5.0 min (bands at 18 k-points) on 16 vCPUs (AMD EPYC).", "r²SCAN+SOC single point with band energies, 3 runs (12 atoms, 54 k-points, bands at 75 k-points): 2.9 to 3.0 min each on 16 vCPUs (Intel Xeon), summing to 8.8 min.", "BoltzTraP2, band interpolation and Boltzmann transport, 3 runs (12 atoms, 16 bands): from 16 s (371 irreducible k-points) to 23 s (294 irreducible k-points) on 4 vCPUs (AMD EPYC), summing to 62 s.", "BoltzTraP2, band interpolation and search for valleys (12 atoms, 16 bands, 152 irreducible k-points): 8 s on 4 vCPUs (AMD EPYC).", "Together these used 6.2 vCPU-hours."]}}